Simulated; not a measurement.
{"material": "Si₀.₁₈₇₅Ge₀.₇₈₁₂₅Sn₀.₀₃₁₂₅/Ge on Ge(001)", "family": "junctions of silicon, germanium and tin", "design": {"substrate": "Ge", "face": "001", "first": "Si0.1875Ge0.78125Sn0.03125", "second": "Ge"}, "junction": "Si₀.₁₈₇₅Ge₀.₇₈₁₂₅Sn₀.₀₃₁₂₅/Ge on Ge(001)", "substrate": "Ge", "face": "001", "method": "VASP. Each layer is strained to the substrate's lattice and relaxed in r²SCAN+rVV10. Its band edges are HSE06's, plus the shift that spin–orbit coupling gives the valence edge in r²SCAN. A superlattice of the two, relaxed in r²SCAN, lines them up. An alloy's conduction edge is the centre of its lowest unfolded valley. Its valence edge comes from the centre of its cell's three top levels, split again by the standard three-band formula, with its parents' calculated splitting under this strain and the cell's own strength of spin–orbit coupling.", "check_against_measurements": {"summary": "Against 19 measured junctions on (001), the barrier for holes missed by 0.10 eV on average, which passed narrowly. Most were measured by only one laboratory each, 17 have pure silicon as one side, and only three differ in tin, by up to 10%. The four barriers for electrons all join silicon to alloys with at most 35% germanium, so those in germanium-rich or tin alloys are unchecked, as are junctions of germanium with its tin alloys, the (110) face and the gaps.", "properties": {"barrier for holes": {"bar": "met", "least_change_taken_as_resolved": "0.2 eV"}, "barrier for electrons": {"bar": "missed, with only four measured junctions against the six needed, though those were 0.05 eV off on average", "least_change_taken_as_resolved": "0.2 eV"}}}, "limits": "The atoms are at rest and the interfaces abrupt. Each layer is taken as coherent and uniform, whether or not it could be grown so. This method's gaps are mostly too small, by up to about 0.3 eV in cubic III–V compounds, 0.5 in cubic II–VI ones and 0.9 in ZnO, so it can close a narrow gap that is really open. Against the centre of the top levels in cells of 256 atoms, in r²SCAN without spin–orbit coupling, an alloy's valence edge was mostly within 0.04 eV, but up to 0.12 too low in alloys of very unlike anions, whose highest, partly localised level lay up to 0.18 above it. The small cell also mixes the valleys, so the conduction edge can lie 0.3 eV above the cell's lowest level, and is then uncertain by about 0.1.", "definition": "A barrier is the step in energy that a carrier meets in passing from the first layer into the second, as the mean of the superlattice's two interfaces. For electrons it is the second layer's conduction edge less the first's, and for holes the first layer's valence edge less the second's.", "barriers_eV": {"HSE06": {"electrons": -0.041, "holes": -0.08}, "HSE06 with spin–orbit coupling": {"electrons": -0.041, "holes": -0.097}}, "alignment_as_calculated": "of type I, with both carriers in the second layer, though its smaller barrier is near enough to zero for the method's error to change the type", "first_layer": {"material": "Si0.1875Ge0.78125Sn0.03125", "cell": "one special quasirandom structure of 32 atoms", "unstrained_a_by_Vegards_law_A": 5.637, "mean_strain_in_plane_percent": 0.23, "strain_along_growth_axis_percent": -0.23, "mean_tensile_stress_in_plane_GPa": 0.4, "mean_bond_lengths_A": {"Ge–Ge": 2.45, "Ge–Sn": 2.569, "Si–Ge": 2.414, "Si–Si": 2.367, "Si–Sn": 2.538}, "band_gap_eV": {"HSE06": 0.933, "HSE06 with spin–orbit coupling": 0.854}, "HSE06_valleys_above_conduction_edge_eV": {"L": [0.0, 0.01, 0.01, 0.0], "Δ": [0.07, 0.08, 0.0], "X": [0.17, 0.19, 0.14], "Γ": [0.33]}, "splitting_of_top_two_valence_bands_from_its_parents_under_this_strain_eV": 0.021, "small_cells_own_highest_level_above_the_valence_edge_eV": -0.002, "structure_before_relaxing": {"cell_A": [[7.99, 0.0, 0.0], [0.0, 7.99, 0.0], [0.0, 0.0, 11.25]], "symbols": ["Ge", "Ge", "Ge", "Ge", "Ge", "Ge", "Ge", "Ge", "Si", "Ge", "Ge", "Ge", "Si", "Ge", "Ge", "Ge", "Ge", "Ge", "Sn", "Si", "Ge", "Si", "Si", "Ge", "Ge", "Ge", "Ge", "Ge", "Si", "Ge", "Ge", "Ge"], "positions_A": [[0.0, 0.0, 0.703], [1.998, 0.0, 2.109], [1.998, 1.998, 3.516], [0.0, 1.998, 4.922], [0.0, 0.0, 6.328], [1.998, 0.0, 7.734], [1.998, 1.998, 9.14], [0.0, 1.998, 10.547], [0.0, 3.995, 0.703], [1.998, 3.995, 2.109], [1.998, 5.993, 3.516], [0.0, 5.993, 4.922], [0.0, 3.995, 6.328], [1.998, 3.995, 7.734], [1.998, 5.993, 9.14], [0.0, 5.993, 10.547], [3.995, 0.0, 0.703], [5.993, 0.0, 2.109], [5.993, 1.998, 3.516], [3.995, 1.998, 4.922], [3.995, 0.0, 6.328], [5.993, 0.0, 7.734], [5.993, 1.998, 9.14], [3.995, 1.998, 10.547], [3.995, 3.995, 0.703], [5.993, 3.995, 2.109], [5.993, 5.993, 3.516], [3.995, 5.993, 4.922], [3.995, 3.995, 6.328], [5.993, 3.995, 7.734], [5.993, 5.993, 9.14], [3.995, 5.993, 10.547]]}, "structure_after_relaxing": {"cell_A": [[7.99, 0.0, 0.0], [0.0, 7.99, 0.0], [0.0, 0.0, 11.248]], "symbols": ["Ge", "Ge", "Ge", "Ge", "Ge", "Ge", "Ge", "Ge", "Si", "Ge", "Ge", "Ge", "Si", "Ge", "Ge", "Ge", "Ge", "Ge", "Sn", "Si", "Ge", "Si", "Si", "Ge", "Ge", "Ge", "Ge", "Ge", "Si", "Ge", "Ge", "Ge"], "positions_A": [[0.013, -0.008, 0.68], [2.002, 0.008, 2.127], [2.02, 2.008, 3.557], [0.081, 2.021, 5.025], [-0.018, -0.01, 6.379], [1.996, -0.01, 7.756], [1.993, 2.012, 9.132], [-0.031, 2.024, 10.53], [0.007, 4.002, 0.671], [1.974, 3.988, 2.088], [1.993, 5.984, 3.528], [-0.008, 5.967, 4.954], [0.009, 4.003, 6.356], [2.0, 4.01, 7.704], [1.997, 5.982, 9.126], [0.014, 5.965, 10.532], [3.984, -0.012, 0.675], [5.991, -0.081, 2.052], [5.973, 2.011, 3.541], [3.911, 2.026, 5.021], [4.01, 0.017, 6.358], [5.992, 0.031, 7.757], [5.997, 1.984, 9.111], [4.026, 1.997, 10.508], [3.989, 4.006, 0.667], [6.02, 4.075, 2.012], [5.997, 5.977, 3.514], [4.002, 5.964, 4.946], [3.982, 3.981, 6.336], [5.988, 3.964, 7.705], [5.994, 6.008, 9.104], [3.984, 5.992, 10.509]]}}, "second_layer": {"material": "Ge", "cell": "four atoms", "unstrained_a_by_Vegards_law_A": 5.65, "mean_strain_in_plane_percent": 0.0, "strain_along_growth_axis_percent": 0.0, "mean_tensile_stress_in_plane_GPa": -0.0, "mean_bond_lengths_A": {"Ge–Ge": 2.447}, "band_gap_eV": {"HSE06": 0.812, "HSE06 with spin–orbit coupling": 0.716}, "HSE06_valleys_above_conduction_edge_eV": {"L": [-0.0, -0.0, 0.0, 0.0], "Γ": [0.09], "Δ": [0.24, 0.24, 0.24], "X": [0.44, 0.44, 0.44]}, "r2SCAN_splitting_of_top_two_valence_bands_eV": 0.0, "structure_before_relaxing": {"cell_A": [[3.995, 0.0, 0.0], [0.0, 3.995, 0.0], [0.0, 0.0, 5.65]], "symbols": ["Ge", "Ge", "Ge", "Ge"], "positions_A": [[0.0, 0.0, 0.706], [1.998, 0.0, 2.119], [1.998, 1.998, 3.531], [0.0, 1.998, 4.944]]}, "structure_after_relaxing": {"cell_A": [[3.995, 0.0, 0.0], [0.0, 3.995, 0.0], [0.0, 0.0, 5.65]], "symbols": ["Ge", "Ge", "Ge", "Ge"], "positions_A": [[0.0, 0.0, 0.706], [1.998, 0.0, 2.119], [1.998, 1.998, 3.531], [0.0, 1.998, 4.944]]}}, "superlattice_before_relaxing": {"cell_A": [[7.99, 0.0, 0.0], [0.0, 7.99, 0.0], [0.0, 0.0, 33.821]], "symbols": ["Ge", "Ge", "Ge", "Ge", "Ge", "Ge", "Ge", "Ge", "Si", "Ge", "Ge", "Ge", "Si", "Ge", "Ge", "Ge", "Ge", "Ge", "Sn", "Si", "Ge", "Si", "Si", "Ge", "Ge", "Ge", "Ge", "Ge", "Si", "Ge", "Ge", "Ge", "Ge", "Ge", "Ge", "Ge", "Si", "Ge", "Ge", "Ge", "Ge", "Ge", "Sn", "Si", "Ge", "Ge", "Ge", "Ge", "Ge", "Ge", "Ge", "Ge", "Ge", "Ge", "Ge", "Ge", "Ge", "Ge", "Ge", "Ge", "Ge", "Ge", "Ge", "Ge", "Ge", "Ge", "Ge", "Ge", "Ge", "Ge", "Ge", "Ge", "Ge", "Ge", "Ge", "Ge", "Ge", "Ge", "Ge", "Ge", "Ge", "Ge", "Ge", "Ge", "Ge", "Ge", "Ge", "Ge", "Ge", "Ge", "Ge", "Ge", "Ge", "Ge", "Ge", "Ge"], "positions_A": [[0.013, 7.982, 0.68], [2.002, 0.008, 2.127], [2.02, 2.008, 3.557], [0.081, 2.021, 5.025], [7.973, 7.98, 6.379], [1.996, 7.98, 7.756], [1.993, 2.012, 9.132], [7.959, 2.024, 10.53], [0.007, 4.002, 0.671], [1.974, 3.988, 2.088], [1.993, 5.984, 3.528], [7.982, 5.967, 4.954], [0.009, 4.003, 6.356], [2.0, 4.01, 7.704], [1.997, 5.982, 9.126], [0.014, 5.965, 10.532], [3.984, 7.978, 0.675], [5.991, 7.909, 2.052], [5.973, 2.011, 3.541], [3.911, 2.026, 5.021], [4.01, 0.017, 6.358], [5.992, 0.031, 7.757], [5.997, 1.984, 9.111], [4.026, 1.997, 10.508], [3.989, 4.006, 0.667], [6.02, 4.075, 2.012], [5.997, 5.977, 3.514], [4.002, 5.964, 4.946], [3.982, 3.981, 6.336], [5.988, 3.964, 7.705], [5.994, 6.008, 9.104], [3.984, 5.992, 10.509], [0.013, 7.982, 11.928], [2.002, 0.008, 13.374], [2.02, 2.008, 14.804], [0.081, 2.021, 16.273], [0.007, 4.002, 11.918], [1.974, 3.988, 13.336], [1.993, 5.984, 14.775], [7.982, 5.967, 16.202], [3.984, 7.978, 11.923], [5.991, 7.909, 13.3], [5.973, 2.011, 14.789], [3.911, 2.026, 16.269], [3.989, 4.006, 11.914], [6.02, 4.075, 13.26], [5.997, 5.977, 14.762], [4.002, 5.964, 16.194], [7.99, 7.99, 17.578], [1.998, 7.99, 18.99], [1.998, 1.998, 20.403], [7.99, 1.998, 21.815], [7.99, 7.99, 23.228], [1.998, 7.99, 24.64], [1.998, 1.998, 26.053], [7.99, 1.998, 27.465], [7.99, 7.99, 28.878], [1.998, 7.99, 30.29], [1.998, 1.998, 31.703], [7.99, 1.998, 33.115], [7.99, 3.995, 17.578], [1.998, 3.995, 18.99], [1.998, 5.993, 20.403], [7.99, 5.993, 21.815], [7.99, 3.995, 23.228], [1.998, 3.995, 24.64], [1.998, 5.993, 26.053], [7.99, 5.993, 27.465], [7.99, 3.995, 28.878], [1.998, 3.995, 30.29], [1.998, 5.993, 31.703], [7.99, 5.993, 33.115], [3.995, 7.99, 17.578], [5.993, 7.99, 18.99], [5.993, 1.998, 20.403], [3.995, 1.998, 21.815], [3.995, 7.99, 23.228], [5.993, 7.99, 24.64], [5.993, 1.998, 26.053], [3.995, 1.998, 27.465], [3.995, 7.99, 28.878], [5.993, 7.99, 30.29], [5.993, 1.998, 31.703], [3.995, 1.998, 33.115], [3.995, 3.995, 17.578], [5.993, 3.995, 18.99], [5.993, 5.993, 20.403], [3.995, 5.993, 21.815], [3.995, 3.995, 23.228], [5.993, 3.995, 24.64], [5.993, 5.993, 26.053], [3.995, 5.993, 27.465], [3.995, 3.995, 28.878], [5.993, 3.995, 30.29], [5.993, 5.993, 31.703], [3.995, 5.993, 33.115]]}, "superlattice_after_relaxing": {"cell_A": [[7.99, 0.0, 0.0], [0.0, 7.99, 0.0], [0.0, 0.0, 33.821]], "symbols": ["Ge", "Ge", "Ge", "Ge", "Ge", "Ge", "Ge", "Ge", "Si", "Ge", "Ge", "Ge", "Si", "Ge", "Ge", "Ge", "Ge", "Ge", "Sn", "Si", "Ge", "Si", "Si", "Ge", "Ge", "Ge", "Ge", "Ge", "Si", "Ge", "Ge", "Ge", "Ge", "Ge", "Ge", "Ge", "Si", "Ge", "Ge", "Ge", "Ge", "Ge", "Sn", "Si", "Ge", "Ge", "Ge", "Ge", "Ge", "Ge", "Ge", "Ge", "Ge", "Ge", "Ge", "Ge", "Ge", "Ge", "Ge", "Ge", "Ge", "Ge", "Ge", "Ge", "Ge", "Ge", "Ge", "Ge", "Ge", "Ge", "Ge", "Ge", "Ge", "Ge", "Ge", "Ge", "Ge", "Ge", "Ge", "Ge", "Ge", "Ge", "Ge", "Ge", "Ge", "Ge", "Ge", "Ge", "Ge", "Ge", "Ge", "Ge", "Ge", "Ge", "Ge", "Ge"], "positions_A": [[0.025, 7.976, 0.699], [2.004, 0.001, 2.149], [2.022, 2.008, 3.566], [0.079, 2.022, 5.023], [7.97, 7.981, 6.377], [1.996, 7.981, 7.748], [1.993, 2.013, 9.12], [7.957, 2.026, 10.513], [0.027, 4.01, 0.687], [1.976, 3.997, 2.114], [1.994, 5.985, 3.551], [7.978, 5.967, 4.959], [0.008, 4.002, 6.352], [2.0, 4.008, 7.692], [1.998, 5.979, 9.114], [0.012, 5.963, 10.516], [3.975, 7.969, 0.688], [5.991, 7.905, 2.052], [5.971, 2.014, 3.534], [3.915, 2.026, 5.021], [4.013, 0.018, 6.356], [5.993, 0.031, 7.752], [5.997, 1.984, 9.098], [4.028, 1.999, 10.49], [3.973, 4.016, 0.676], [6.021, 4.079, 2.003], [5.997, 5.975, 3.513], [4.008, 5.964, 4.952], [3.985, 3.979, 6.332], [5.989, 3.962, 7.697], [5.994, 6.007, 9.092], [3.986, 5.989, 10.494], [0.012, 7.984, 11.903], [2.001, 0.012, 13.34], [2.017, 2.005, 14.775], [0.09, 1.998, 16.252], [0.003, 4.0, 11.901], [1.972, 3.983, 13.307], [1.991, 5.985, 14.727], [7.996, 5.992, 16.161], [3.985, 7.98, 11.897], [5.991, 7.91, 13.273], [5.971, 2.002, 14.78], [3.898, 2.005, 16.242], [3.993, 4.003, 11.899], [6.022, 4.072, 13.252], [5.998, 5.986, 14.741], [3.987, 5.984, 16.147], [8.011, 7.97, 17.61], [2.004, 7.967, 19.028], [1.998, 1.996, 20.415], [7.987, 1.996, 21.823], [7.985, 7.991, 23.24], [1.996, 7.99, 24.649], [1.998, 1.997, 26.061], [7.988, 1.998, 27.467], [7.987, 7.995, 28.878], [1.991, 8.001, 30.285], [1.994, 2.001, 31.709], [7.997, 2.024, 33.145], [8.01, 4.015, 17.614], [2.001, 4.018, 19.035], [2.004, 5.994, 20.454], [7.977, 5.994, 21.828], [7.985, 3.994, 23.238], [1.997, 3.996, 24.649], [1.998, 5.994, 26.063], [7.99, 5.993, 27.473], [7.988, 3.991, 28.878], [1.997, 3.985, 30.279], [1.991, 5.99, 31.662], [8.024, 5.967, 33.114], [3.968, 7.997, 17.571], [5.981, 7.993, 18.982], [5.989, 1.996, 20.406], [3.995, 1.997, 21.827], [3.999, 7.994, 23.244], [5.993, 7.992, 24.654], [5.993, 1.997, 26.061], [3.999, 1.996, 27.472], [4.001, 7.994, 28.891], [6.002, 7.991, 30.306], [6.001, 2.001, 31.719], [3.993, 1.996, 33.118], [3.969, 3.987, 17.588], [5.984, 3.992, 18.99], [5.982, 5.995, 20.401], [4.005, 5.994, 21.843], [3.999, 3.992, 23.243], [5.993, 3.994, 24.654], [5.993, 5.994, 26.063], [3.997, 5.995, 27.477], [4.001, 3.992, 28.882], [5.996, 3.995, 30.299], [6.004, 5.989, 31.716], [3.968, 5.995, 33.075]]}, "run_times": ["r²SCAN+rVV10 relaxation of a strained layer in VASP, 2 runs (4 to 32 atoms): 76 to 1,895 s each on 16 vCPUs (AMD EPYC, Intel Xeon).", "r²SCAN and HSE06 levels of a strained layer in VASP, 2 runs (4 to 32 atoms): 237 to 4,122 s each on 16 vCPUs (AMD EPYC, Intel Xeon).", "r²SCAN levels of a strained layer, without and with spin–orbit coupling, in VASP, 2 runs (4 to 32 atoms): 44 to 823 s each on 16 vCPUs (AMD EPYC, Intel Xeon).", "r²SCAN relaxation of the superlattice in VASP (96 atoms): 818 s on 60 vCPUs (Intel Xeon)."]}